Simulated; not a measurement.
{"formula": "Zr5RuSb2", "space_group": "I4/mcm", "property": "Mössbauer parameters", "of": {"nucleus": "121Sb"}, "method": {"name": "r²SCAN", "program": "dft", "known_error": "In our tests its isomer shifts missed 16 measured ones by 0.5 mm/s on average, and its quadrupole couplings missed 83 measured ones of various elements, three of them Sb's, by 10% in the median."}, "notes": ["The parameters are for atoms at rest. Velocities are for the γ ray of 37.13 keV. The coupling is eQVzz, for the ground level's tabulated quadrupole moment Q of −543 mb (Stone, IAEA, INDC(NDS)-0833, 2021).", "The isomer shift is against InSb, from the density at the nucleus by a straight line that is fitted to the measured shifts of 16 sites. In our tests that line put InSb itself at +0.47 mm/s, and not at zero. How well it ranks similar crystals hasn't been tested.", "Spin–orbit coupling is left out, which can move the gradients at and beside Sb. In our tests it moved some heavy elements' by next to nothing, and Bi's in Bi₂Se₃ by over half.", "Where the asymmetry is near 1, the signs and Vzz's axis say little."], "values": {"sites": {"Sb": {"isomer_shift_mm_per_s": 2.03, "quadrupole_coupling_mm_per_s": -6.47, "Vzz_1e21_V_per_m2": 14.7, "asymmetry": 0.81, "Vzz_axis": "along c"}}}, "structure": {"cell": {"a": 11.089, "c": 5.649}, "sites": [["Zr", "4b", 0, 0.5, 0.25], ["Zr", "16k", 0.0732, 0.2055, 0], ["Ru", "4a", 0, 0, 0.25], ["Sb", "8h", 0.1628, 0.6628, 0]], "relaxed_in": "r²SCAN", "starting_structure": "a calculated one, made by putting other elements into a structure from the Materials Project or the Crystallography Open Database and relaxing it with the learned potential PET-OMat"}, "ground_state": {"method": "r²SCAN", "program": "dft", "energy_above_hull_meV_per_atom": 74, "magnetic_order": "none"}, "notes_on_the_results": {"notes": ["By Löwdin's projections, Sb's valence shell holds 1.49 s and 3.79 p electrons, of which the p orbital along the axis of Vzz holds 1.23 electrons, and the two across it 1.28 each on average. These counts move charge from anions to cations, so they compare only between sites with like neighbours, and to about 0.03 electron. In our tests an imbalance of under 0.2 electron followed the gradient poorly. In a few test crystals an s electron was worth about −19 mm/s of shift, and a p electron +1."]}, "run_times": {"this_property": ["r²SCAN single point with electric field gradients, 2 runs (16 atoms): 15 s (320 k-points) and 21 s (648 k-points) on 16 vCPUs (Intel Xeon).", "r²SCAN single point (16 atoms, 320 k-points): 18 s on 16 vCPUs (Intel Xeon).", "Together these used 14 vCPU-minutes."]}}